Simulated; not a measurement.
{"formula": "Ag2PdO2", "space_group": "Immm", "property": "relaxed structure and ground state", "method": {"name": "optB88-vdW", "program": "VASP 6.6.1", "in_general": "The crystal is relaxed with density functional theory in VASP, a plane-wave PAW code, using optB88-vdW, a nonlocal van der Waals functional, with spin. DFT starts from a learned potential's guess (PET-MAD or PET-OMat) where that lies near the starting structure, and from the starting structure too where the guess goes far. A few collinear magnetic orders are tried wherever a moment survives, and the relaxation keeps the starting symmetry unless such an order lowers it. All this is at 0 K, for perfectly ordered crystals, without zero-point energy, spin–orbit coupling or a Hubbard U. VASP gives the energies, forces and stresses, and our own optimiser moves the atoms and the cell, with the stress corrected for the finite cutoff."}, "values": {"volume_Å3_per_atom": 13.95, "density_g_per_cm3": 8.43, "formation_energy_eV_per_atom": -0.333, "band_gap_eV": 0.0, "magnetic_order": "none"}, "structure": {"cell": {"a": 3.033, "b": 4.578, "c": 10.049}, "sites": [["Ag", "4i", 0, 0, 0.3587], ["Pd", "2a", 0, 0, 0], ["O", "4j", 0.5, 0, 0.1391]], "relaxed_in": "optB88-vdW", "starting_structure": "a measured one from the Crystallography Open Database", "before_relaxation": {"space_group": "Immm", "cell": {"a": 3.008, "b": 4.555, "c": 9.898}, "sites": [["Ag", "4i", 0, 0, 0.3576], ["Pd", "2a", 0, 0, 0], ["O", "4j", 0.5, 0, 0.1373]]}}, "measured": ["Measured at an unlisted temperature: a = 3.008 Å, b = 4.555 Å and c = 9.898 Å (Schreyer and Jansen, Solid State Sciences, 2001; COD 1509691). The relaxed volume is 2.9% larger. In the measured cell, the relaxed fractional coordinates put every atom within 0.02 Å of its measured place."], "notes_on_the_results": {"notes": ["Relaxed Ag₂PdO₂: space group Immm, 5 atoms in the primitive cell, 13.95 Å³ per atom, 8.43 g/cm³", "Neighbours: Ag has 4 O (2 at 2.29 and 2 at 2.68 Å, the nearest two 179° apart), 3 Ag (1 at 2.84 and 2 at 3.03 Å) and 4 Pd at 3.09 Å. Pd has 4 O at 2.06 Å, 2 Pd at 3.03 Å and 8 Ag at 3.09 Å. O has 2 Pd at 2.06 Å (95° apart) and 4 Ag (2 at 2.29 and 2 at 2.68 Å).", "The strongest bonds, judged by their lengths, form layers, but the longer bonds between those, of which the shortest is Ag–O at 2.68 Å, add up to enough for the network to count as three-dimensional.", "Formation energy: −0.333 eV per atom, from fcc Ag (space group Fm-3m), fcc Pd (space group Fm-3m, ferromagnetic in optB88-vdW, unlike the real metal) and O₂ molecules.", "Magnetism: no moments. No lower state came from starting with parallel spins.", "Band gap (optB88-vdW): none, or under 0.05 eV, as the valence and conduction bands touch or nearly do. They are at most 0.03 eV apart, and the search goes no further. The density of states at the Fermi level, averaged over about 0.1 eV, is 0.03 per eV per atom."]}, "run_times": {"this_calculation": ["VASP, optB88-vdW single point, 3 runs (5 atoms, light settings): from 29 s (64 k-points, spin-polarised) to 52 s (432 k-points, spin-polarised) on 16 vCPUs, summing to 1.9 min.", "The learned potential PET-OMat, finite-difference Hessian to precondition DFT's relaxation, 2 runs (5 atoms): 7 to 9 s each on 4 vCPUs (AMD EPYC).", "VASP, optB88-vdW relaxation, 2 runs (5 atoms): 78 s (320 k-points, 4 steps) and 2.7 min (648 k-points, 3 steps) on 16 vCPUs.", "VASP, optB88-vdW single point with band energies (5 atoms, 648 k-points, bands at 1,157 k-points): 3.2 min on 16 vCPUs (Intel Xeon).", "Together these used 2.4 vCPU-hours."]}}